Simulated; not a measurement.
{"material": "amorphous Sb₃₂Si₁₃Te₅₅", "nominal_atomic_percent": {"Sb": 32.0, "Si": 13.0, "Te": 55.0}, "how_its_cells_were_made": "A learned potential (a NEP) cooled 6 melts of about 100 atoms (starting temperature 1200 K) at 0.7 K/ps, under 0.3 GPa, and another, PET-MAD, annealed them. VASP, in r²SCAN+rVV10 without spin, then relaxed each glass's atoms and volume at 0 K. The melts were cooled under a load, which was chosen to bring six trial glasses near their measured densities. So fast a quench leaves more disorder than a real glass has, and the composition may really crystallise or unmix.", "cell": "Number 4 of 6. One cell's values scatter about the glass's.", "atoms_in_the_cell": {"Sb": 32, "Si": 13, "Te": 55}, "structure": {"method": "A learned potential's quench, last relaxed in r²SCAN+rVV10 by our DFT code.", "cubic_cell_side_angstrom": 15.271, "positions_angstrom": {"Sb": [[14.42, 0.96, 10.69], [12.87, 0.06, 6.16], [3.51, 12.14, 5.88], [2.13, 1.23, 3.52], [5.98, 10.1, 0.53], [4.66, 3.69, 13.13], [11.75, 9.16, 8.39], [6.79, 10.99, 12.72], [5.67, 5.18, 1.61], [12.15, 11.55, 13.95], [4.09, 14.06, 10.63], [12.36, 4.23, 0.89], [3.71, 6.07, 5.08], [7.97, 3.81, 5.36], [14.68, 8.13, 5.33], [1.96, 7.86, 1.44], [14.58, 3.12, 14.53], [5.05, 7.9, 10.72], [13.52, 5.59, 8.69], [7.7, 8.66, 9.56], [3.8, 3.02, 5.27], [4.97, 11.81, 8.98], [5.41, 10.05, 3.45], [8.62, 1.38, 6.86], [10.91, 13.63, 4.87], [9.95, 1.29, 1.62], [6.89, 13.94, 13.29], [8.66, 8.86, 0.55], [9.47, 9.65, 5.96], [12.6, 12.93, 8.67], [2.32, 12.0, 0.76], [11.34, 2.24, 7.24]], "Si": [[0.19, 5.72, 12.17], [15.07, 7.59, 9.41], [9.54, 14.16, 0.5], [1.31, 15.12, 8.07], [13.1, 1.66, 4.15], [0.34, 14.34, 14.49], [11.48, 9.13, 2.98], [1.79, 6.61, 8.78], [12.81, 8.15, 1.29], [2.3, 0.43, 14.57], [9.88, 10.57, 2.07], [8.47, 3.96, 14.46], [7.96, 4.22, 10.73]], "Te": [[4.13, 10.35, 11.86], [4.72, 7.59, 15.24], [14.67, 9.67, 8.09], [1.03, 12.19, 13.41], [12.38, 6.78, 6.4], [11.4, 12.52, 1.34], [6.27, 6.77, 3.83], [3.69, 8.18, 8.27], [14.47, 6.77, 2.61], [4.1, 14.06, 15.22], [11.78, 0.08, 9.88], [13.48, 15.17, 13.52], [8.72, 0.04, 4.36], [2.06, 4.91, 10.64], [12.93, 10.41, 4.58], [7.38, 13.27, 1.3], [5.88, 13.31, 6.73], [10.71, 2.71, 14.25], [6.67, 2.17, 14.46], [6.04, 2.62, 3.6], [7.6, 11.57, 10.01], [11.37, 6.96, 10.13], [11.49, 3.5, 4.56], [2.57, 5.34, 2.65], [15.24, 1.94, 7.97], [14.11, 9.92, 0.05], [8.35, 11.42, 3.91], [8.57, 5.09, 1.41], [6.16, 4.67, 7.32], [12.69, 0.7, 1.84], [9.72, 14.2, 13.25], [11.82, 6.64, 14.79], [4.31, 12.76, 3.27], [9.94, 12.82, 7.38], [0.25, 13.71, 1.7], [14.91, 8.14, 11.84], [0.94, 5.52, 6.68], [0.39, 13.71, 9.98], [2.83, 1.61, 12.4], [9.9, 9.87, 13.45], [1.17, 13.86, 5.88], [11.82, 11.05, 10.67], [9.37, 2.26, 10.89], [2.51, 2.34, 0.92], [1.05, 5.4, 14.49], [5.51, 3.66, 10.4], [15.24, 2.96, 4.01], [8.54, 5.59, 8.59], [13.49, 4.11, 12.06], [8.12, 5.8, 12.75], [6.91, 8.91, 6.87], [3.64, 0.62, 8.56], [6.7, 15.15, 10.76], [9.88, 7.51, 4.03], [2.57, 9.19, 3.85]]}}, "density": {"method": "The volume that VASP's r²SCAN+rVV10 gave after the learned potential's quench.", "known_error": "It was about 4% under the measured density in 32 chalcogenide glasses and films.", "g_per_cm3": 5.26}, "thermal_conductivity": {"method": "Calculated by the harmonic theory of Allen and Feldman, in r²SCAN+rVV10 without spin, by our plane-wave PAW DFT code. That relaxed the cell's atoms again at its volume, to 0.003 eV/Å, and found its force constants by perturbation theory, at 300 eV and Γ. They were interpolated to 4×4×4 wavevectors, with the long-ranged forces of the Born charges. A mode's diffusivity sums its couplings to the others by the heat flux, and we gave that sum's delta function a Gaussian's standard deviation of 0.29 meV, which is four spacings of the lower half of the modes. The modes have Bose–Einstein statistics, and the structure is frozen at every temperature. Anharmonicity, the long free paths of sound waves, any electrons' heat and a film's interfaces are left out.", "known_error": "It usually reads low, and it failed its check on changes. For about 35 chalcogenide glasses and films at room temperature, it gave a median of about 0.75 of the measured value, and 0.6 to 1.15 for eight in ten. Most bulk selenides read about 0.7, as did Ge₂Sb₂Te₅, the best-measured film, while one laboratory's films and two Te-rich glasses mostly read high. It followed the changes among bulk Ge–Ga–Se glasses, but among like tellurides it did worse than assuming none. Other temperatures are unchecked, and many such glasses soften or crystallise below 600 K.", "at_300_k_w_per_m_k": 0.127, "along_x_y_and_z_at_300_k_w_per_m_k": [0.129, 0.11, 0.141], "by_temperature_w_per_m_k": {"100 K": 0.119, "150 K": 0.124, "200 K": 0.125, "250 K": 0.126, "300 K": 0.127, "400 K": 0.127, "500 K": 0.127, "600 K": 0.127}}, "dielectric_response": {"method": "Perturbation theory in r²SCAN+rVV10 by our DFT code, on one shifted k-point, with the ions' part from the harmonic modes at Γ. One soft mode can dominate that part in a cell.", "known_error": "These weren't checked against measurements, and defect levels in a quenched cell's gap can inflate them. In 99 chalcogenide cells the electronic constant was a median 6% above that of a method in VASP, and the static one 9%. In this cell, the program warned that the k-points may be too few for this response.", "electronic_dielectric_constant": 14.4, "static_dielectric_constant": 28.0, "mean_born_charges_e": {"Sb": 2.13, "Si": 1.71, "Te": -1.64}}, "run_times": ["r²SCAN+rVV10 relaxation, perturbation theory with a field and Allen–Feldman sums in our DFT code (100 atoms): 2,901 s on 16 vCPUs (AMD EPYC)."]}